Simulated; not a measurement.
{"material": "amorphous Hf₀.₆Al₀.₄O₁.₈ on Si", "family": "amorphous insulators on silicon, germanium and other cubic channels", "design": {"channel": "Si", "host": "Hf", "guest": "Al", "share": 0.4, "nitrogen": 0}, "what": "one periodic stack of amorphous Hf₀.₆Al₀.₄O₁.₈ and Si(001), with two interfaces", "formula": "Al16Hf24O88Si88", "method": "A stack is periodic, with two abrupt interfaces on Si(001), and has no native oxide, interlayer, hydrogen or fixed charge. The insulator has just enough extra anions to take the electrons of the faces' cut bonds. The insulator was melted and quenched between the faces by the learned potential PET-MAD, with every mass set to 25 u, under restraints that keep the channel whole, its back bonds free of anions, the anions apart and the film unpolarised. Then r²SCAN relaxed it for up to about eight steps at one k-point, with the channel's inner planes held, and lined up the two sides by the potentials at their atoms. The insulator's edges are medians over 6 cells of the glass alone, which PET-MAD quenched and r²SCAN relaxed. They are from PBE0 with 1/ε∞ of exact exchange, in one snapshot of PET-MAD's zero-point and 300 K vibrations. The channel's edges are HSE06's at r²SCAN's lattice, with the valence edge raised as spin–orbit coupling raises r²SCAN's. The code is our DFT code, but for the channel's lattice and spin–orbit shift and the glass's ε∞, which are VASP's.", "check_against_measurements": {"summary": "This method failed its check, against internal photoemission from one group on 12 channels and photoemission from seven groups on silicon. Between channels, a change in the insulator's conduction edge over the channel's valence edge was 0.68 eV off (root mean square), where 0.5 was allowed and predicting no change gives 0.70. A change of insulator was 0.69 eV off for electrons, against 0.64, and 0.87 for holes, against 0.92. Without silica, both were about twice as far off as predicting no change. Against internal photoemission, the conduction edges of insulators other than silica lay 0.5 eV too low on silicon, on average, and 0.5 eV too high on germanium. Barriers for holes were 0.7 eV too high on average, and Al₂O₃'s and HfO₂'s on silicon 0.9 to 2.3 eV too high. Nine of the alloy channels weren't compared, SiGe among them. The channel's gap, which the barrier for electrons subtracts, is unchecked, as are the density, the permittivity and the bonds.", "properties": {}}, "caveats": ["The potential feels no long-range field, and it sets where the ions near the interface end up, and so the interface's dipole. Melting eight pairs again in r²SCAN moved their mean barriers by up to 0.7 eV, and the standard errors leave that out.", "A stack has a gap if r²SCAN gives it over 0.3 eV at its one k-point. The others are averaged in, and the mean is unsound if they are the majority.", "By our own rule, a cell is partly crystallised if its cations' strongest Bragg peak is over half a perfect crystal's. Glassy ones have 0.15 to 0.4 of it, and some lie between.", "The hybrid's gaps of these glasses can miss those of real films by about 2 eV either way. Silica's is 9.9 eV against a measured 8.9 (Afanas'ev and Stesmans, 2000)."], "against_photoemission": "This very pair wasn't compared. In the check's Al₂Hf₂O₇ on Si, the insulator's conduction edge over the channel's valence edge is 0.76 eV below one group's measured value, and the barrier for holes is 1.77 eV above one group's measured value. This design may miss by another amount.", "this_stack": {"electron_barrier_ev": 1.405, "hole_barrier_ev": 4.061, "r2scan_gap_at_one_k_point_ev": 1.259}, "mean_of_all_stacks": {"electron_barrier_ev": 1.325, "hole_barrier_ev": 4.142, "percent_with_a_gap": 100.0}, "partly_crystallised": false, "strongest_bragg_peak_of_the_cations": 0.252, "mean_atom_of_the_channel_faces": {"bonds_to_insulator_anions": 2.0, "bonds_to_insulator_cations": 0.0, "bonds_along_the_face": 0.0, "share_with_under_four_bonds": 0.0}, "largest_force_left_ev_angstrom": 0.042, "quench_ps": 13.8, "structure_from_learned_potential": {"lattice_angstrom": [[10.88, 0.0, 0.0], [0.0, 10.88, 0.0], [0.0, 0.0, 29.096]], "sites_fractional": [["Si", 0.0233, 0.0224, 0.4666], ["Si", 0.221, 0.2411, 0.4734], ["Si", 0.9751, 0.487, 0.4685], ["Si", 0.2881, 0.7755, 0.4703], ["Si", 0.482, 0.9982, 0.4661], ["Si", 0.7802, 0.2729, 0.4627], ["Si", 0.5234, 0.4877, 0.4697], ["Si", 0.7075, 0.717, 0.4706], ["Si", 0.1207, 0.3798, 0.4233], ["Si", 0.3681, 0.137, 0.4225], ["Si", 0.1316, 0.8723, 0.4238], ["Si", 0.3802, 0.6155, 0.4259], ["Si", 0.6345, 0.3738, 0.4166], ["Si", 0.8819, 0.1239, 0.4193], ["Si", 0.6205, 0.8748, 0.423], ["Si", 0.8655, 0.6275, 0.4231], ["Si", 0.0025, 0.2535, 0.3736], ["Si", 0.2499, 0.0023, 0.375], ["Si", 0.0001, 0.7505, 0.3768], ["Si", 0.2499, 0.5017, 0.3764], ["Si", 0.4998, 0.2496, 0.3741], ["Si", 0.7493, 0.9978, 0.3755], ["Si", 0.4983, 0.7462, 0.3755], ["Si", 0.7533, 0.5041, 0.3721], ["Si", 0.125, 0.125, 0.3272], ["Si", 0.375, 0.375, 0.3272], ["Si", 0.125, 0.625, 0.3272], ["Si", 0.375, 0.875, 0.3272], ["Si", 0.625, 0.125, 0.3272], ["Si", 0.875, 0.375, 0.3272], ["Si", 0.625, 0.625, 0.3272], ["Si", 0.875, 0.875, 0.3272], ["Si", 0.0, 0.0, 0.2804], ["Si", 0.25, 0.25, 0.2804], ["Si", 0.0, 0.5, 0.2804], ["Si", 0.25, 0.75, 0.2804], ["Si", 0.5, 0.0, 0.2804], ["Si", 0.75, 0.25, 0.2804], ["Si", 0.5, 0.5, 0.2804], ["Si", 0.75, 0.75, 0.2804], ["Si", 0.125, 0.375, 0.2337], ["Si", 0.375, 0.125, 0.2337], ["Si", 0.125, 0.875, 0.2337], ["Si", 0.375, 0.625, 0.2337], ["Si", 0.625, 0.375, 0.2337], ["Si", 0.875, 0.125, 0.2337], ["Si", 0.625, 0.875, 0.2337], ["Si", 0.875, 0.625, 0.2337], ["Si", 0.0, 0.25, 0.187], ["Si", 0.25, 0.0, 0.187], ["Si", 0.0, 0.75, 0.187], ["Si", 0.25, 0.5, 0.187], ["Si", 0.5, 0.25, 0.187], ["Si", 0.75, 0.0, 0.187], ["Si", 0.5, 0.75, 0.187], ["Si", 0.75, 0.5, 0.187], ["Si", 0.125, 0.125, 0.1402], ["Si", 0.375, 0.375, 0.1402], ["Si", 0.125, 0.625, 0.1402], ["Si", 0.375, 0.875, 0.1402], ["Si", 0.625, 0.125, 0.1402], ["Si", 0.875, 0.375, 0.1402], ["Si", 0.625, 0.625, 0.1402], ["Si", 0.875, 0.875, 0.1402], ["Si", 0.0014, 0.9973, 0.0904], ["Si", 0.2517, 0.2428, 0.0952], ["Si", 0.0016, 0.5037, 0.0912], ["Si", 0.2515, 0.7435, 0.0915], ["Si", 0.5069, 0.9924, 0.0933], ["Si", 0.7505, 0.2518, 0.0947], ["Si", 0.5042, 0.5012, 0.0931], ["Si", 0.7509, 0.7513, 0.0889], ["Si", 0.1338, 0.3707, 0.0491], ["Si", 0.3743, 0.1122, 0.0498], ["Si", 0.1317, 0.8691, 0.0428], ["Si", 0.3784, 0.6154, 0.0437], ["Si", 0.6361, 0.3826, 0.0467], ["Si", 0.8668, 0.127, 0.0466], ["Si", 0.6292, 0.8801, 0.0389], ["Si", 0.8764, 0.6266, 0.0398], ["Si", 0.9847, 0.268, 0.006], ["Si", 0.2847, 0.9679, 0.9969], ["Si", 0.9882, 0.7697, 0.9938], ["Si", 0.2945, 0.444, 0.0007], ["Si", 0.5023, 0.247, 0.0121], ["Si", 0.714, 0.0552, 0.9929], ["Si", 0.4865, 0.7566, 0.997], ["Si", 0.7801, 0.4733, 0.991], ["O", 0.3768, 0.8241, 0.8478], ["Hf", 0.7691, 0.6513, 0.7982], ["O", 0.3627, 0.6736, 0.6061], ["Hf", 0.1961, 0.447, 0.7592], ["Hf", 0.5886, 0.5769, 0.8988], ["Al", 0.9664, 0.9349, 0.5686], ["Al", 0.1038, 0.1477, 0.7409], ["O", 0.6393, 0.2051, 0.812], ["O", 0.2605, 0.197, 0.7443], ["O", 0.0188, 0.5555, 0.5147], ["Hf", 0.6417, 0.252, 0.7413], ["O", 0.1867, 0.2302, 0.887], ["O", 0.614, 0.1017, 0.6037], ["O", 0.1048, 0.5889, 0.7918], ["O", 0.324, 0.4199, 0.7095], ["Al", 0.8391, 0.7239, 0.6736], ["Al", 0.2157, 0.0361, 0.6302], ["Hf", 0.0431, 0.9758, 0.8271], ["O", 0.316, 0.3919, 0.6212], ["O", 0.029, 0.7075, 0.9445], ["O", 0.7677, 0.0555, 0.9371], ["O", 0.8546, 0.0591, 0.8173], ["O", 0.5976, 0.1511, 0.9853], ["Hf", 0.4948, 0.5229, 0.7367], ["O", 0.4093, 0.1802, 0.5836], ["O", 0.0656, 0.9782, 0.6145], ["O", 0.2536, 0.7304, 0.521], ["O", 0.0084, 0.463, 0.8898], ["O", 0.6345, 0.6486, 0.6215], ["O", 0.0113, 0.9998, 0.7563], ["Hf", 0.7079, 0.4747, 0.6376], ["O", 0.8875, 0.37, 0.9852], ["O", 0.9052, 0.8862, 0.9767], ["Al", 0.1296, 0.1189, 0.9251], ["Al", 0.8164, 0.3348, 0.5557], ["O", 0.6357, 0.7102, 0.8557], ["O", 0.6624, 0.3499, 0.5881], ["O", 0.2053, 0.6049, 0.8735], ["O", 0.5111, 0.2338, 0.6927], ["O", 0.8539, 0.4757, 0.5852], ["O", 0.4045, 0.3432, 0.9865], ["Hf", 0.8196, 0.9638, 0.7471], ["Hf", 0.8936, 0.402, 0.7165], ["O", 0.4481, 0.5901, 0.6755], ["Al", 0.9019, 0.2168, 0.8109], ["O", 0.8835, 0.0364, 0.6812], ["O", 0.346, 0.5788, 0.7781], ["O", 0.241, 0.2937, 0.5249], ["Hf", 0.0667, 0.7137, 0.7422], ["Hf", 0.3391, 0.2433, 0.6824], ["Al", 0.4921, 0.7225, 0.6396], ["O", 0.4992, 0.384, 0.5099], ["O", 0.5896, 0.9889, 0.8624], ["O", 0.8319, 0.2733, 0.7607], ["O", 0.481, 0.814, 0.6927], ["O", 0.7973, 0.2993, 0.6688], ["O", 0.4591, 0.931, 0.7646], ["O", 0.6468, 0.4416, 0.7043], ["O", 0.0408, 0.7908, 0.5625], ["Hf", 0.1856, 0.4208, 0.8899], ["Hf", 0.3247, 0.9052, 0.7091], ["O", 0.152, 0.0346, 0.6931], ["O", 0.8339, 0.8653, 0.8768], ["Hf", 0.2671, 0.7046, 0.8201], ["O", 0.6859, 0.0742, 0.7318], ["O", 0.5922, 0.2574, 0.8989], ["O", 0.4439, 0.4797, 0.8791], ["Hf", 0.979, 0.6179, 0.5764], ["O", 0.6152, 0.6026, 0.4856], ["Al", 0.462, 0.0217, 0.6062], ["Hf", 0.4199, 0.9907, 0.8274], ["Hf", 0.5134, 0.3339, 0.8433], ["Al", 0.687, 0.8625, 0.8516], ["O", 0.7336, 0.8212, 0.7034], ["O", 0.3875, 0.8868, 0.4799], ["O", 0.5358, 0.8663, 0.6056], ["O", 0.3962, 0.1815, 0.8355], ["O", 0.9577, 0.9879, 0.5137], ["O", 0.8171, 0.9574, 0.5932], ["Hf", 0.2263, 0.7853, 0.5848], ["Hf", 0.2759, 0.5481, 0.6513], ["O", 0.6777, 0.4635, 0.8499], ["O", 0.2399, 0.0272, 0.9491], ["O", 0.6019, 0.6611, 0.7591], ["O", 0.9059, 0.7656, 0.774], ["O", 0.514, 0.3699, 0.7746], ["O", 0.229, 0.4673, 0.952], ["Al", 0.2313, 0.2011, 0.8272], ["O", 0.7264, 0.2385, 0.5138], ["O", 0.8539, 0.5194, 0.766], ["O", 0.8524, 0.5599, 0.6756], ["O", 0.1273, 0.1253, 0.4789], ["O", 0.5425, 0.6816, 0.9532], ["O", 0.8784, 0.376, 0.4901], ["O", 0.0947, 0.8021, 0.8406], ["O", 0.2028, 0.1959, 0.6276], ["Al", 0.8892, 0.9506, 0.923], ["O", 0.0633, 0.1866, 0.8036], ["O", 0.8516, 0.7271, 0.6128], ["O", 0.6954, 0.8602, 0.7896], ["O", 0.0445, 0.1996, 0.9632], ["O", 0.2233, 0.0289, 0.8246], ["O", 0.9808, 0.7995, 0.687], ["O", 0.1353, 0.6053, 0.6085], ["Al", 0.2763, 0.2736, 0.5821], ["O", 0.2338, 0.3698, 0.8208], ["Hf", 0.0253, 0.6603, 0.8803], ["Hf", 0.5561, 0.2331, 0.547], ["Al", 0.8319, 0.4452, 0.8786], ["O", 0.8616, 0.6054, 0.8567], ["O", 0.218, 0.8079, 0.7585], ["Al", 0.5888, 0.822, 0.7406], ["O", 0.7462, 0.4972, 0.9348], ["O", 0.2337, 0.8212, 0.6603], ["O", 0.0185, 0.0241, 0.8955], ["O", 0.7457, 0.7711, 0.5211], ["O", 0.0615, 0.3235, 0.7274], ["O", 0.3725, 0.0443, 0.662], ["O", 0.3047, 0.9571, 0.5861], ["Al", 0.0192, 0.9534, 0.6726], ["Hf", 0.7042, 0.1458, 0.8731], ["O", 0.1379, 0.5717, 0.7042], ["Hf", 0.7053, 0.8125, 0.5844], ["Hf", 0.7829, 0.1313, 0.6305], ["O", 0.8483, 0.2812, 0.8629], ["O", 0.3844, 0.8612, 0.9819], ["O", 0.8811, 0.2096, 0.5846], ["O", 0.5323, 0.0744, 0.5101]]}, "structure_after_r2scan": {"lattice_angstrom": [[10.88, 0.0, 0.0], [0.0, 10.88, 0.0], [0.0, 0.0, 29.096]], "sites_fractional": [["Si", 0.0239, 0.024, 0.4669], ["Si", 0.2214, 0.2403, 0.4721], ["Si", 0.9739, 0.4884, 0.4694], ["Si", 0.2872, 0.7774, 0.4702], ["Si", 0.4805, 0.9983, 0.4661], ["Si", 0.7783, 0.2736, 0.4626], ["Si", 0.524, 0.4909, 0.4685], ["Si", 0.7084, 0.7182, 0.4703], ["Si", 0.1199, 0.3811, 0.424], ["Si", 0.3684, 0.1371, 0.4223], ["Si", 0.131, 0.8732, 0.4243], ["Si", 0.3788, 0.6172, 0.4264], ["Si", 0.6337, 0.3744, 0.4163], ["Si", 0.8812, 0.124, 0.42], ["Si", 0.621, 0.876, 0.4237], ["Si", 0.8663, 0.6287, 0.4236], ["Si", 0.002, 0.2538, 0.3738], ["Si", 0.2495, 0.0023, 0.3749], ["Si", 0.0008, 0.7511, 0.3766], ["Si", 0.2499, 0.5019, 0.3763], ["Si", 0.4997, 0.2493, 0.3737], ["Si", 0.7495, 0.9979, 0.3753], ["Si", 0.4986, 0.7468, 0.3757], ["Si", 0.7539, 0.5044, 0.3721], ["Si", 0.125, 0.125, 0.3272], ["Si", 0.375, 0.375, 0.3272], ["Si", 0.125, 0.625, 0.3272], ["Si", 0.375, 0.875, 0.3272], ["Si", 0.625, 0.125, 0.3272], ["Si", 0.875, 0.375, 0.3272], ["Si", 0.625, 0.625, 0.3272], ["Si", 0.875, 0.875, 0.3272], ["Si", 0.0, 0.0, 0.2804], ["Si", 0.25, 0.25, 0.2804], ["Si", 0.0, 0.5, 0.2804], ["Si", 0.25, 0.75, 0.2804], ["Si", 0.5, 0.0, 0.2804], ["Si", 0.75, 0.25, 0.2804], ["Si", 0.5, 0.5, 0.2804], ["Si", 0.75, 0.75, 0.2804], ["Si", 0.125, 0.375, 0.2337], ["Si", 0.375, 0.125, 0.2337], ["Si", 0.125, 0.875, 0.2337], ["Si", 0.375, 0.625, 0.2337], ["Si", 0.625, 0.375, 0.2337], ["Si", 0.875, 0.125, 0.2337], ["Si", 0.625, 0.875, 0.2337], ["Si", 0.875, 0.625, 0.2337], ["Si", 0.0, 0.25, 0.187], ["Si", 0.25, 0.0, 0.187], ["Si", 0.0, 0.75, 0.187], ["Si", 0.25, 0.5, 0.187], ["Si", 0.5, 0.25, 0.187], ["Si", 0.75, 0.0, 0.187], ["Si", 0.5, 0.75, 0.187], ["Si", 0.75, 0.5, 0.187], ["Si", 0.125, 0.125, 0.1402], ["Si", 0.375, 0.375, 0.1402], ["Si", 0.125, 0.625, 0.1402], ["Si", 0.375, 0.875, 0.1402], ["Si", 0.625, 0.125, 0.1402], ["Si", 0.875, 0.375, 0.1402], ["Si", 0.625, 0.625, 0.1402], ["Si", 0.875, 0.875, 0.1402], ["Si", 1.0, 0.9974, 0.0906], ["Si", 0.2498, 0.2437, 0.0953], ["Si", 0.0011, 0.5035, 0.0914], ["Si", 0.2503, 0.7442, 0.0915], ["Si", 0.5045, 0.9942, 0.0932], ["Si", 0.7495, 0.2527, 0.0949], ["Si", 0.5028, 0.5026, 0.0931], ["Si", 0.7491, 0.7528, 0.0894], ["Si", 0.1298, 0.3687, 0.0488], ["Si", 0.3699, 0.1125, 0.0497], ["Si", 0.1293, 0.8699, 0.0426], ["Si", 0.3755, 0.616, 0.0434], ["Si", 0.6344, 0.3837, 0.047], ["Si", 0.8644, 0.1261, 0.0468], ["Si", 0.6265, 0.8808, 0.039], ["Si", 0.8741, 0.6277, 0.0406], ["Si", 0.9799, 0.266, 0.0056], ["Si", 0.2802, 0.9694, 0.9965], ["Si", 0.9843, 0.7701, 0.9945], ["Si", 0.2904, 0.4433, 0.0016], ["Si", 0.4994, 0.248, 0.0135], ["Si", 0.7094, 0.0562, 0.9942], ["Si", 0.4827, 0.7592, 0.9975], ["Si", 0.7787, 0.4747, 0.9925], ["O", 0.3668, 0.8242, 0.8481], ["Hf", 0.7721, 0.6849, 0.7974], ["O", 0.3561, 0.679, 0.6074], ["Hf", 0.1968, 0.4414, 0.7589], ["Hf", 0.5827, 0.5794, 0.8991], ["Al", 0.9617, 0.9388, 0.5695], ["Al", 0.0939, 0.1626, 0.7403], ["O", 0.6306, 0.2123, 0.813], ["O", 0.2485, 0.2193, 0.7425], ["O", 0.0158, 0.554, 0.5168], ["Hf", 0.6374, 0.2664, 0.7434], ["O", 0.1764, 0.228, 0.8867], ["O", 0.6087, 0.1048, 0.6053], ["O", 0.1016, 0.5807, 0.7937], ["O", 0.3225, 0.4263, 0.7084], ["Al", 0.832, 0.7259, 0.6741], ["Al", 0.2102, 0.0376, 0.6317], ["Hf", 0.0257, 0.9635, 0.8239], ["O", 0.308, 0.3943, 0.6213], ["O", 0.0225, 0.7026, 0.9456], ["O", 0.7602, 0.0559, 0.938], ["O", 0.846, 0.0691, 0.8155], ["O", 0.5941, 0.1521, 0.9863], ["Hf", 0.4924, 0.5315, 0.7374], ["O", 0.4067, 0.1866, 0.5861], ["O", 0.0597, 0.9766, 0.6168], ["O", 0.2499, 0.7352, 0.5214], ["O", 0.9997, 0.462, 0.8908], ["O", 0.6315, 0.655, 0.6215], ["O", 1.0, 0.023, 0.7532], ["Hf", 0.6992, 0.4796, 0.636], ["O", 0.8848, 0.3707, 0.9849], ["O", 0.9035, 0.8864, 0.9757], ["Al", 0.1191, 0.1146, 0.9239], ["Al", 0.8092, 0.3394, 0.5549], ["O", 0.6329, 0.7128, 0.8556], ["O", 0.6549, 0.3498, 0.5887], ["O", 0.198, 0.6014, 0.8745], ["O", 0.508, 0.2499, 0.6935], ["O", 0.8387, 0.4836, 0.5828], ["O", 0.4019, 0.3445, 0.9877], ["Hf", 0.8134, 0.9762, 0.747], ["Hf", 0.883, 0.4176, 0.7154], ["O", 0.4504, 0.5877, 0.674], ["Al", 0.8954, 0.2269, 0.8124], ["O", 0.874, 0.0363, 0.6794], ["O", 0.3411, 0.5824, 0.7773], ["O", 0.2441, 0.2941, 0.5237], ["Hf", 0.0484, 0.6994, 0.7446], ["Hf", 0.3369, 0.251, 0.6798], ["Al", 0.4877, 0.7266, 0.64], ["O", 0.4971, 0.3889, 0.5095], ["O", 0.5749, 0.9945, 0.8628], ["O", 0.8217, 0.3141, 0.7679], ["O", 0.4712, 0.8131, 0.6943], ["O", 0.7939, 0.305, 0.6707], ["O", 0.4499, 0.9339, 0.7655], ["O", 0.6559, 0.4538, 0.7085], ["O", 0.0343, 0.7933, 0.5625], ["Hf", 0.1779, 0.4185, 0.8907], ["Hf", 0.312, 0.9055, 0.7106], ["O", 0.15, 0.0377, 0.694], ["O", 0.82, 0.8716, 0.8762], ["Hf", 0.2576, 0.7034, 0.8208], ["O", 0.6839, 0.0911, 0.7322], ["O", 0.5759, 0.2542, 0.8998], ["O", 0.436, 0.4842, 0.88], ["Hf", 0.9713, 0.6225, 0.5772], ["O", 0.6166, 0.6036, 0.4857], ["Al", 0.4568, 0.026, 0.6077], ["Hf", 0.4048, 0.9918, 0.8281], ["Hf", 0.5004, 0.3363, 0.8444], ["Al", 0.6707, 0.8687, 0.8536], ["O", 0.729, 0.8213, 0.7073], ["O", 0.3873, 0.8871, 0.4812], ["O", 0.5312, 0.8706, 0.6073], ["O", 0.3843, 0.181, 0.835], ["O", 0.9587, 0.9918, 0.5145], ["O", 0.8105, 0.9668, 0.5913], ["Hf", 0.2194, 0.7894, 0.5847], ["Hf", 0.2712, 0.5521, 0.6515], ["O", 0.6674, 0.4582, 0.854], ["O", 0.232, 0.0266, 0.9487], ["O", 0.5989, 0.668, 0.7617], ["O", 0.9154, 0.814, 0.7845], ["O", 0.5066, 0.3796, 0.7757], ["O", 0.223, 0.4615, 0.9525], ["Al", 0.2188, 0.202, 0.8273], ["O", 0.7215, 0.24, 0.5139], ["O", 0.8769, 0.5904, 0.7518], ["O", 0.8493, 0.5611, 0.6676], ["O", 0.1298, 0.1241, 0.4802], ["O", 0.5383, 0.6861, 0.953], ["O", 0.8753, 0.3772, 0.4902], ["O", 0.0921, 0.7986, 0.8451], ["O", 0.1971, 0.197, 0.6268], ["Al", 0.882, 0.9524, 0.9225], ["O", 0.0558, 0.2045, 0.8026], ["O", 0.847, 0.7413, 0.6137], ["O", 0.6864, 0.8694, 0.7908], ["O", 0.033, 0.1936, 0.9623], ["O", 0.2079, 0.0296, 0.8208], ["O", 0.9718, 0.802, 0.691], ["O", 0.1276, 0.6075, 0.6095], ["Al", 0.2708, 0.2754, 0.5815], ["O", 0.2364, 0.3715, 0.8221], ["Hf", 0.0196, 0.6556, 0.8817], ["Hf", 0.5491, 0.2367, 0.5455], ["Al", 0.8229, 0.4468, 0.8796], ["O", 0.8577, 0.6021, 0.851], ["O", 0.2008, 0.8047, 0.7593], ["Al", 0.5788, 0.827, 0.7418], ["O", 0.7434, 0.5031, 0.9362], ["O", 0.2278, 0.8248, 0.6607], ["O", 0.0104, 0.0206, 0.8926], ["O", 0.7454, 0.7718, 0.5217], ["O", 0.0462, 0.3312, 0.7245], ["O", 0.3684, 0.048, 0.6639], ["O", 0.3001, 0.9607, 0.5873], ["Al", 0.0139, 0.9558, 0.6759], ["Hf", 0.6936, 0.1496, 0.8743], ["O", 0.1354, 0.572, 0.7051], ["Hf", 0.7006, 0.8203, 0.5837], ["Hf", 0.7774, 0.1371, 0.6302], ["O", 0.8392, 0.2823, 0.8657], ["O", 0.3815, 0.864, 0.9816], ["O", 0.8771, 0.2195, 0.5858], ["O", 0.5266, 0.0748, 0.5112]]}, "definitions": "The barrier for holes is the channel's valence edge less the insulator's, and that for electrons is the insulator's conduction edge less the channel's. By our own rule, the glass's valence edge passes over one filled level for every 20 anions, which in oxides usually puts it 0.2 to 0.7 eV under the highest, and with nitrogen can put it further. Its conduction edge passes over up to as many empty levels that are spread over fewer than ten atoms.", "run_times": ["r²SCAN and HSE06 on the channel's crystal in our DFT code (8 atoms): 26 s on 16 vCPUs (Intel Xeon).", "melt, quench and vibrations of the glass with PET-MAD, 6 runs (112 atoms): 1,629 to 2,533 s each on 4 vCPUs (AMD EPYC).", "r²SCAN relaxation of the glass in our DFT code, 6 runs (112 atoms): 223 to 724 s each on 16 vCPUs (AMD EPYC, Intel Xeon).", "levels of the glass in our DFT code, once with HSE06 and twice with dielectric-dependent PBE0, 6 runs (112 atoms): 414 to 774 s each on 16 vCPUs (AMD EPYC, Intel Xeon).", "melt and quench of the insulator on the channel with PET-MAD, 10 runs (216 atoms): 553 to 1,271 s each on 16 vCPUs (AMD EPYC, Intel Xeon).", "r²SCAN relaxation of the stack in our DFT code, 10 runs (216 atoms): 105 to 468 s each on 16 vCPUs (AMD EPYC, Intel Xeon)."]}